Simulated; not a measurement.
{"formula": "ScMnCu4", "space_group": "F-43m", "property": "Bader charges", "method": {"name": "r²SCAN, with Bader's analysis of the density", "program": "our DFT code", "known_error": "In our tests on over 100 crystals, our DFT code's and VASP's mean charges of an element differed by 0.01 e in the median, and by about 0.3 e at most, in perchlorates, where our DFT code's match a calculation with all the electrons."}, "notes": ["A Bader charge is not an oxidation state: in a salt it's usually smaller, and in an alloy it also counts how the atoms share the space.", "Our own script averages the atoms' charges, and gives any maximum of the density on a bond between two like atoms of a non-metal or metalloid to those atoms.", "Electrons between the atoms, as in an electride, count as an atom's unless the density has a maximum there.", "The remaining notes are on the crystal's structure and ground state.", "r²SCAN can give a metal moments that are too large, or that the real one lacks, and can choose the wrong order."], "structure": {"cell": {"a": 6.923}, "sites": [["Sc", "4a", 0, 0, 0], ["Mn", "4c", 0.25, 0.25, 0.25], ["Cu", "16e", 0.6244, 0.6244, 0.6244]], "relaxed_in": "r²SCAN", "starting_structure": "a calculated one from the Alexandria database"}, "values": {"mean_charges_e": {"Sc": 1.57, "Mn": 0.46, "Cu": -0.51}, "mean_basin_volumes_Å3": {"Sc": 10.9, "Mn": 14.5, "Cu": 14.4}}, "ground_state": {"method": "r²SCAN", "program": "our DFT code", "energy_above_hull_meV_per_atom": 19, "magnetic_order": "ferromagnetic"}, "run_times": {"this_property": ["Our DFT code, r²SCAN single point with Bader charges (6 atoms, 12×12×12 k-mesh, spin-polarised): 98 s on 4 vCPUs (Intel Xeon)."]}}